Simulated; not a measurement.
{"formula": "EuSe", "space_group": "Pm-3m", "property": "orbital make-up of the electronic states", "method": {"name": "r²SCAN+rVV10, with Löwdin's projections of the states", "program": "our DFT code", "known_error": "In our tests on 61 crystals, our DFT code and VASP agreed within 0.05 eV on a centre and 1 point on a share nine times in ten, but another choice of orbitals often changes a share by 10 to 60% of itself, and typically moves a centre by 0.1 eV, or by 0.3 for an early metal's d and 0.7 for a metal's p."}, "notes": ["Our DFT code projects the states on free atoms' orbitals, made orthogonal by Löwdin's method, and our own script averages over energy, so counts and shares are approximate.", "A shell's centre is the mean energy of the middle 80% of its filled states, over all its element's atoms, and its marks are the means around their 10% and 90% points. Its count includes its share of the bonds, so a formally empty shell has one too.", "Energies are from the Fermi level, and states are counted down to −12 eV, or −17 for Eu 5d and Se 4p. A shell may have gaps between its marks, so its centre is a mean and needn't be a level. Weight in a distant band can pull a mark far out, and the centre too.", "Densities of states are of both spins, and are converged to about 5%, except beside narrow peaks and in dips. Those at the Fermi level are averaged over about 0.1 eV, so beside a steep edge they take in its tail.", "The rest of the states lies in shells that aren't named, such as most elements' outer s, or in no orbital, as between the atoms. Most metals' empty p shells aren't projected on, so their neighbours' counts and shares take in part of that weight.", "The d shell of Eu is wide enough to take in part of the neighbours' states, so its weight in the filled states and at the Fermi level can be too high.", "These states are calculated without spin–orbit coupling, which would split Eu 4f and Se 4p.", "The remaining notes are on the crystal's structure and ground state.", "r²SCAN can make the volume of a compound of divalent Eu 5% too small."], "caution": "The crystal's structure or ground state is in some doubt; see the notes after the results.", "values": {"filled_shells": {"Eu 5d": {"electrons_per_atom": 1.4, "centre_eV": null, "lower_mark_eV": null, "upper_mark_eV": -1.5}, "Eu 4f": {"electrons_per_atom": 6.9, "centre_eV": -0.38, "lower_mark_eV": -0.5, "upper_mark_eV": -0.2}, "Se 4p": {"electrons_per_atom": 4.6, "centre_eV": -3.44, "lower_mark_eV": -4.8, "upper_mark_eV": -2.1}}, "states_at_the_fermi_level_per_eV_per_atom": 0.24, "mean_states_per_eV_per_atom_in_ranges_from_the_fermi_level": {"−1.5 to 0 eV": 2.33, "−0.3 to 0 eV": 1.87, "0 to 0.3 eV": 0.14, "0 to 1.5 eV": 0.36}, "shares_at_the_fermi_level_percent": {"Eu 4f": 73, "Eu 5d": 15, "Se 4p": 10, "the rest": 2}, "states_at_the_fermi_level_per_eV_per_atom_of_its_element": {"Eu 5d": 0.071, "Eu 4f": 0.35, "Se 4p": 0.046}}, "structure": {"cell": {"a": 3.707}, "sites": [["Eu", "1a", 0, 0, 0], ["Se", "1b", 0.5, 0.5, 0.5]], "relaxed_in": "r²SCAN+rVV10", "starting_structure": "a calculated one from the Open Quantum Materials Database"}, "ground_state": {"method": "r²SCAN+rVV10", "program": "our DFT code", "energy_above_hull_meV_per_atom": 287, "magnetic_order": "ferromagnetic"}, "notes_on_the_results": {"notes": ["Part of Eu 5d lies far down, among the s bands, which pull its lower mark down to −13.4 eV, and can pull its centre too, which comes out at −4.89 eV, so neither is given as a value.", "Within 1.5 eV of the Fermi level the density of states, per eV and atom and averaged over about 0.1 eV, is highest (13.12) at −0.40 eV. It stays above half of that from −0.53 to −0.28 eV. Unaveraged, it is under 0.002, as in a gap or a very light band, from about −1.41 to −0.61 eV.", "The remaining notes are on the crystal's structure and ground state.", "The crystal lies 287 meV per atom above another structure of this formula, a measured one (COD 9008634) in space group Fm-3m.", "r²SCAN puts europium's filled 4f states too high, which often closes a gap, and then makes its magnetic order unreliable. In that functional the crystal's electrons nearly fill whole bands, so the real one may well be a semiconductor.", "r²SCAN+rVV10 can choose the wrong magnetic order in a metal."]}, "run_times": {"this_property": ["Our DFT code, r²SCAN+rVV10 single point with density of states (2 atoms, 10×10×10 k-mesh, 18×18×18 k-mesh for the density of states, spin-polarised): 16 s on 4 vCPUs (AMD EPYC)."]}}